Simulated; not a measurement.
{"formula": "Cr4RuIr", "space_group": "F-43m", "property": "orbital make-up of the electronic states", "method": {"name": "r²SCAN, with Löwdin's projections of the states", "program": "our DFT code", "known_error": "In our tests on 61 crystals, our DFT code and VASP agreed within 0.05 eV on a centre and 1 point on a share nine times in ten, but another choice of orbitals often changes a share by 10 to 60% of itself, and typically moves a centre by 0.1 eV, or by 0.3 for an early metal's d and 0.7 for a metal's p."}, "notes": ["Our DFT code projects the states on free atoms' orbitals, made orthogonal by Löwdin's method, and our own script averages over energy, so counts and shares are approximate.", "A shell's centre is the mean energy of the middle 80% of its filled states, over all its element's atoms, and its marks are the means around their 10% and 90% points. Its count includes its share of the bonds, so a formally empty shell has one too.", "Energies are from the Fermi level, and states are counted down to −12 eV, or −17 for Cr 3d. A shell may have gaps between its marks, so its centre is a mean and needn't be a level. Weight in a distant band can pull a mark far out, and the centre too.", "Densities of states are of both spins, and are converged to about 5%, except beside narrow peaks and in dips. Those at the Fermi level are averaged over about 0.1 eV, so beside a steep edge they take in its tail.", "The rest of the states lies in shells that aren't named, such as most elements' outer s, or in no orbital, as between the atoms. Most metals' empty p shells aren't projected on, so their neighbours' counts and shares take in part of that weight.", "These states are calculated without spin–orbit coupling, which would split Ir 5d.", "The remaining notes are on the crystal's structure and ground state.", "r²SCAN puts the magnetic metals Cr, Fe and Co too low in energy beside many of their compounds, so one that has been made can seem unstable, most of all where that element is among its competing phases."], "values": {"filled_shells": {"Cr 3d": {"electrons_per_atom": 5.2, "centre_eV": -2.51, "lower_mark_eV": -4.9, "upper_mark_eV": -0.7}, "Ru 4d": {"electrons_per_atom": 7.3, "centre_eV": -2.88, "lower_mark_eV": -5.2, "upper_mark_eV": -0.8}, "Ir 5d": {"electrons_per_atom": 7.8, "centre_eV": -3.64, "lower_mark_eV": -5.4, "upper_mark_eV": -1.0}}, "states_at_the_fermi_level_per_eV_per_atom": 0.7, "mean_states_per_eV_per_atom_in_ranges_from_the_fermi_level": {"−1.5 to 0 eV": 1.06, "−0.3 to 0 eV": 0.72, "0 to 0.3 eV": 0.59, "0 to 1.5 eV": 1.2}, "shares_at_the_fermi_level_percent": {"Cr 3d": 70, "Ru 4d": 14, "Ir 5d": 12, "the rest": 4}, "states_at_the_fermi_level_per_eV_per_atom_of_its_element": {"Cr 3d": 0.74, "Ru 4d": 0.57, "Ir 5d": 0.51}}, "structure": {"cell": {"a": 6.622}, "sites": [["Cr", "16e", 0.6253, 0.6253, 0.6253], ["Ru", "4a", 0, 0, 0], ["Ir", "4c", 0.25, 0.25, 0.25]], "relaxed_in": "r²SCAN", "starting_structure": "a calculated one from the Alexandria database"}, "ground_state": {"method": "r²SCAN", "program": "our DFT code", "energy_above_hull_meV_per_atom": 192, "magnetic_order": "none"}, "notes_on_the_results": {"notes": ["Within 1.5 eV of the Fermi level the density of states, per eV and atom and averaged over about 0.1 eV, is highest (2.19) at +1.15 eV. Within 1.5 eV of the Fermi level it is lowest (0.53) at +0.15 eV."]}, "run_times": {"this_property": ["Our DFT code, r²SCAN single point with density of states (6 atoms, 9×9×9 k-mesh, 17×17×17 k-mesh for the density of states): 29 s on 4 vCPUs (AMD EPYC)."]}}